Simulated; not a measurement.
{"formula": "CsEr2Cu3Se5", "space_group": "Cmcm", "property": "electric field gradients and quadrupole couplings", "method": {"name": "r²SCAN", "program": "our DFT code", "known_error": "In our tests on 74 crystals, 83 quadrupole couplings of various elements lay typically 10% from the measured ones, and within 25% four times in five, though small ones can be far off."}, "notes": ["The gradients are for atoms at rest. Vzz is the tensor's principal value of largest size. A coupling is the size of eQVzz/h, for the isotope's tabulated quadrupole moment Q (Stone, IAEA, INDC(NDS)-0833, 2021). A site's number counts its element's sites in the structure's order.", "Any hyperfine field from the 4f moments of Er is left out.", "The remaining notes are on the crystal's structure and ground state.", "Er is calculated as trivalent, with its 4f electrons held in the core, so their moment and levels are left out. Its PAW file is pslibrary's, regenerated with an added f projector that was set by agreement with VASP.", "r²SCAN puts Cu's and Ag's filled d levels too high, so such a compound's gap is typically 0.6 to 1.1 eV too narrow, and can close."], "caution": "Some of these results are doubtful; see the notes after them.", "values": {"sites": {"Cs": {"Vzz_1e21_V_per_m2": 8.44, "asymmetry": 0.56, "isotope": "133Cs", "quadrupole_coupling_size_MHz": 0.7, "highest_NQR_line_MHz": 0.145}, "Er": {"Vzz_1e21_V_per_m2": null}, "Cu1": {"Vzz_1e21_V_per_m2": -6.54, "asymmetry": 0.3, "Vzz_axis": "along a", "isotope": "63Cu", "quadrupole_coupling_size_MHz": 34.8, "highest_NQR_line_MHz": 17.7}, "Cu2": {"Vzz_1e21_V_per_m2": -0.64, "asymmetry": 0.65, "Vzz_axis": "along a", "isotope": "63Cu", "quadrupole_coupling_size_MHz": 3.39, "highest_NQR_line_MHz": 1.81}, "Se1": {"Vzz_1e21_V_per_m2": 8.41, "asymmetry": 0.68}, "Se2": {"Vzz_1e21_V_per_m2": -11.4, "asymmetry": 0.86}, "Se3": {"Vzz_1e21_V_per_m2": 17.8, "asymmetry": 0.44}}}, "structure": {"cell": {"a": 4.09, "b": 14.577, "c": 17.254}, "sites": [["Cs", "4c", 0, 0.0609, 0.25], ["Er", "8f", 0, 0.1932, 0.5919], ["Cu", "4c", 0, 0.344, 0.25], ["Cu", "8f", 0, 0.4184, 0.5316], ["Se", "4c", 0, 0.7628, 0.25], ["Se", "8f", 0, 0.1683, 0.0689], ["Se", "8f", 0, 0.4372, 0.1121]], "relaxed_in": "r²SCAN", "starting_structure": "a measured one from the Crystallography Open Database"}, "ground_state": {"method": "r²SCAN", "program": "our DFT code", "energy_above_hull_meV_per_atom": 6, "magnetic_order_without_4f_moments": "none"}, "notes_on_the_results": {"notes": ["In 10²¹ V/m², Vzz comes out as −5.32 (asymmetry 0.44) at Er. That isn't given as a value, since the 4f electrons are frozen as a round shell, which leaves out their own gradient.", "By Löwdin's projections, Cu1's d orbitals hold 9.82 electrons, and dxy + dx²−y² − (dxz + dyz)/2 − dz² is +0.02, with z along the axis of Vzz; Cu2's d orbitals hold 9.82 electrons, and dxy + dx²−y² − (dxz + dyz)/2 − dz² is −0.02, with z along the axis of Vzz. These counts move charge from anions to cations, so they compare only between sites with like neighbours, and to about 0.03 electron. A positive imbalance makes Vzz more positive, but uneven p orbitals, which aren't counted, often outweigh it.", "Where the asymmetry is near 1, Vzz's sign and axis say little."]}, "run_times": {"this_property": ["Our DFT code, r²SCAN single point with electric field gradients (22 atoms, 96 k-points): 23 s on 16 vCPUs (AMD EPYC).", "Our DFT code, r²SCAN single point (22 atoms, 96 k-points): 37 s on 16 vCPUs (AMD EPYC).", "Together these used 16 vCPU-minutes."]}}